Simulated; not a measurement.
{"formula": "VRuIrGa", "space_group": "F-43m", "property": "orbital make-up of the electronic states", "method": {"name": "r²SCAN, with Löwdin's projections of the states", "program": "our DFT code", "known_error": "In our tests on 61 crystals, our DFT code and VASP agreed within 0.05 eV on a centre and 1 point on a share nine times in ten, but another choice of orbitals often changes a share by 10 to 60% of itself, and typically moves a centre by 0.1 eV, or by 0.3 for an early metal's d and 0.7 for a metal's p."}, "notes": ["Our DFT code projects the states on free atoms' orbitals, made orthogonal by Löwdin's method, and our own script averages over energy, so counts and shares are approximate.", "A shell's centre is the mean energy of the middle 80% of its filled states, over all its element's atoms, and its marks are the means around their 10% and 90% points. Its count includes its share of the bonds, so a formally empty shell has one too.", "Energies are from the Fermi level, and states are counted down to −12 eV, or −17 for V 3d, Ga 4s and Ga 4p. A shell may have gaps between its marks, so its centre is a mean and needn't be a level. Weight in a distant band can pull a mark far out, and the centre too.", "Densities of states are of both spins, and are converged to about 5%, except beside narrow peaks and in dips. Those at the Fermi level are averaged over about 0.1 eV, so beside a steep edge they take in its tail.", "The rest of the states lies in shells that aren't named, such as most elements' outer s, or in no orbital, as between the atoms. Most metals' empty p shells aren't projected on, so their neighbours' counts and shares take in part of that weight.", "These states are calculated without spin–orbit coupling, which would split Ir 5d.", "The remaining notes are on the crystal's structure and ground state.", "r²SCAN can give a metal moments that are too large, or that the real one lacks, and can choose the wrong order."], "caution": "The crystal's structure or ground state is in some doubt; see the notes after the results.", "values": {"filled_shells": {"V 3d": {"electrons_per_atom": 3.7, "centre_eV": -2.7, "lower_mark_eV": -5.6, "upper_mark_eV": -0.2}, "Ru 4d": {"electrons_per_atom": 7.4, "centre_eV": -3.15, "lower_mark_eV": -5.7, "upper_mark_eV": -1.6}, "Ir 5d": {"electrons_per_atom": 8.0, "centre_eV": -3.99, "lower_mark_eV": -5.9, "upper_mark_eV": -1.9}, "Ga 4s": {"electrons_per_atom": 1.1, "centre_eV": -8.18, "lower_mark_eV": -9.9, "upper_mark_eV": -2.4}, "Ga 4p": {"electrons_per_atom": 2.4, "centre_eV": -4.71, "lower_mark_eV": -7.0, "upper_mark_eV": -1.8}}, "states_at_the_fermi_level_per_eV_per_atom": 0.68, "mean_states_per_eV_per_atom_in_ranges_from_the_fermi_level": {"−1.5 to 0 eV": 0.37, "−0.3 to 0 eV": 0.55, "0 to 0.3 eV": 0.79, "0 to 1.5 eV": 1.06}, "shares_at_the_fermi_level_percent": {"V 3d": 74, "Ir 5d": 12, "Ru 4d": 11, "Ga 4s": 2, "Ga 4p": 1, "the rest": 1}, "states_at_the_fermi_level_per_eV_per_atom_of_its_element": {"V 3d": 2.0, "Ru 4d": 0.29, "Ir 5d": 0.31, "Ga 4s": 0.044, "Ga 4p": 0.028}}, "structure": {"cell": {"a": 6.013}, "sites": [["V", "4a", 0, 0, 0], ["Ru", "4c", 0.25, 0.25, 0.25], ["Ir", "4d", 0.75, 0.75, 0.75], ["Ga", "4b", 0.5, 0.5, 0.5]], "relaxed_in": "r²SCAN", "starting_structure": "a calculated one from the Alexandria database"}, "ground_state": {"method": "r²SCAN", "program": "our DFT code", "energy_above_hull_meV_per_atom": 35, "magnetic_order": "ferromagnetic", "kind_of_order_is_decided_in_this_method": false}, "notes_on_the_results": {"notes": ["Within 1.5 eV of the Fermi level the density of states, per eV and atom and averaged over about 0.1 eV, is highest (1.44) at +0.75 eV. Within 1.5 eV of the Fermi level it is lowest (0.15) at −0.85 eV.", "The remaining notes are on the crystal's structure and ground state.", "The magnetic order is undecided, since the lowest states are too close to rank with confidence."]}, "run_times": {"this_property": ["Our DFT code, r²SCAN single point with density of states (4 atoms, 10×10×10 k-mesh, 19×19×19 k-mesh for the density of states, spin-polarised): 57 s on 4 vCPUs (Intel Xeon)."]}}